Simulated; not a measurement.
{"formula": "Pd8Ga2Te", "space_group": "Immm", "property": "plasma frequency and Fermi velocity", "method": {"name": "r²SCAN", "program": "The DFT code and BoltzTraP2 26.3.1", "known_error": "In our tests on 28 metals, its plasma frequencies missed the measured ones by 13% in the median and were mostly too high, most of all in the magnets Fe and FeSn, at 1.7 and 2.6 times the measured."}, "notes": ["BoltzTraP2 interpolated the bands from 4063 irreducible k-points. The sums over the Fermi surface are at 300 K, without spin–orbit coupling. The plasma frequency is Drude's, unscreened. All electrons are taken to have one mean free path λ, which isn't calculated. Correlations that make electrons heavier are left out."], "values": {"plasma_frequency_eV": 4.14, "rms_fermi_velocity_1e5_m_per_s": 5.31, "resistivity_times_mean_free_path_1e-16_ohm_m2": 16.3, "lowest_plasma_frequency_eV": 3.89, "highest_plasma_frequency_eV": 4.36, "resistivity_times_mean_free_path_along_best_axis_1e-16_ohm_m2": 14.9, "resistivity_times_mean_free_path_along_worst_axis_1e-16_ohm_m2": 17.9}, "structure": {"cell": {"a": 4.057, "b": 7.077, "c": 12.055}, "sites": [["Pd", "4g", 0, 0.3074, 0], ["Pd", "4i", 0, 0, 0.1541], ["Pd", "8l", 0, 0.2237, 0.337], ["Ga", "4j", 0.5, 0, 0.3175], ["Te", "2b", 0, 0.5, 0.5]], "relaxed_in": "r²SCAN", "starting_structure": "a calculated one from the Alexandria database"}, "ground_state": {"method": "r²SCAN", "program": "dft", "energy_above_hull_meV_per_atom": 50, "magnetic_order": "none"}, "notes_on_the_results": {"notes": ["The plasma frequency is 4.36 eV along b, 4.16 along c and 3.89 along a, with a root mean square of 4.14. On their own k-mesh, these sums have 0.37 states per eV and atom at the Fermi level.", "The resistivity times λ is 14.9 × 10⁻¹⁶ Ω m² along b, 16.3 along c and 17.9 along a, with a harmonic mean of 16.3.", "The remaining notes are on the crystal's structure and ground state.", "Another structure of this formula, one from Alexandria in space group C2/m, lies 33 meV per atom below the crystal."]}, "run_times": {"this_property": ["r²SCAN single point with band energies, 14 runs (11 atoms, 300 k-points): from 13 s (bands at 93 k-points) to 64 s (bands at 813 k-points) on 16 vCPUs, summing to 7.3 min.", "BoltzTraP2, band interpolation and Boltzmann transport, 4 runs (11 atoms, 6 bands): from 5 s (93 irreducible k-points) to 13 s (1,319 irreducible k-points) on 4 vCPUs (AMD EPYC), summing to 33 s.", "BoltzTraP2, band interpolation and Boltzmann transport (11 atoms, 6 bands, 4,063 irreducible k-points): 53 s on 32 vCPUs (Intel Xeon).", "Together these used 2.5 vCPU-hours."]}}